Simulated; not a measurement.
{"formula": "Sc4MgRuGa2", "space_group": "R-3m", "property": "Bader charges", "method": {"name": "r²SCAN, with Bader's analysis of the density", "program": "our DFT code", "known_error": "In our tests on over 100 crystals, our DFT code's and VASP's mean charges of an element differed by 0.01 e in the median, and by about 0.3 e at most, in perchlorates, where our DFT code's match a calculation with all the electrons."}, "notes": ["Sites are numbered by element in the order of the structure's list, and are given only where an element's atoms differ by 0.05 e or more.", "A Bader charge is not an oxidation state: in a salt it's usually smaller, and in an alloy it also counts how the atoms share the space.", "Our own script averages the atoms' charges, and gives any maximum of the density on a bond between two like atoms of a non-metal or metalloid to those atoms.", "Electrons between the atoms, as in an electride, count as an atom's unless the density has a maximum there."], "values": {"mean_charges_e": {"Sc": 1.38, "Mg": 1.17, "Ru": -2.19, "Ga": -2.24}, "charges_of_unlike_sites_e": {"Sc1": 1.44, "Sc2": 1.32}, "mean_basin_volumes_Å3": {"Sc": 12.2, "Mg": 8.9, "Ru": 28.7, "Ga": 31.8}}, "structure": {"cell": {"a": 4.741, "c": 23.154}, "sites": [["Sc", "6c", 0, 0, 0.1318], ["Sc", "6c", 0, 0, 0.385], ["Mg", "3a", 0, 0, 0], ["Ru", "3b", 0, 0, 0.5], ["Ga", "6c", 0, 0, 0.2574]], "relaxed_in": "r²SCAN", "starting_structure": "a calculated one from the Alexandria database"}, "ground_state": {"method": "r²SCAN", "program": "our DFT code", "energy_above_hull_meV_per_atom": 38, "magnetic_order": "none"}, "run_times": {"this_property": ["Our DFT code, r²SCAN single point with Bader charges (8 atoms, 784 k-points): 16 s on 4 vCPUs (AMD EPYC)."]}}